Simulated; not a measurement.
{"material": "amorphous Zr₆₀Al₂₃Ni₁₇", "family": "amorphous metals", "design": {"base": "Zr", "second": "Ni", "second_percent": 17, "third": "Al", "third_percent": 23, "fourth": null, "fourth_percent": 0}, "nominal_atomic_percent": {"Al": 23.0, "Ni": 17.0, "Zr": 60.0}, "method": "One cell of this glass, which learned potentials quenched from the melt and DFT then relaxed. One cell's values scatter about the glass's. So fast a quench leaves more disorder than a real glass has, and the composition may really crystallise or unmix. VASP then calculated the cells in r²SCAN at one k-point, without spin. A cell counts as relaxed if no force is over 0.15 eV/Å. For the moduli, our DFT code relaxed the atoms of this cell further, to a tolerance of 0.01 eV/Å, in r²SCAN at one k-point, at VASP's volume and with spin treated as in VASP. No atom moved by more than 0.04 Å. Our DFT code then relaxed the atoms again under each of six strains, at ±1%. A cell gives no moduli if an atom then moves by over 0.15 Å. One k-point is coarse for a metal, so a finer mesh could move the moduli either way. The moduli are Voigt's averages, an upper bound. Neighbours are counted within the mean of their solid-angle shells, and their means are over the atoms. The mean bond length averages each kind of bond's median. The formation energy is from the elements' crystals and molecules, whose runs had their own cutoff and k-meshes, with no correction.", "check_against_measurements": {"summary": "Against measurements on amorphous metals, this method's mean error, and its root-mean-square error in a change, were: density 3% high and 9% (31 cases); Young's modulus 9% low and 17% (58 cases, and 2 with no value). Over amorphous materials of all sorts, they were 1% high and 2% for 50 bond lengths, and 1% high and 13% for 53 coordination numbers. No formation energy or thermal conductivity was compared. Magnetisations were compared almost only for alloys rich in Fe, Co and Ni. The spins start parallel, so a dilute alloy can keep a moment here and really be no ferromagnet, as Co₄₅Y₅₅ did, with 0.12 T. Moduli for which DFT relaxed the atoms under strain, as here, weren't compared with measurements. In those that were, a learned potential proposed how the atoms shift, which relaxes them less fully, and so gives stiffer values. So this record's method is probably further below measured moduli, on average, than that comparison shows.", "properties": {"density": {"bar": "missed, with an error in a change of 9%, against a bar of 5.5% and 80% for predicting no change", "least_change_taken_as_resolved": "10%"}, "Young's modulus": {"bar": "unchecked", "least_change_taken_as_resolved": "22%"}}}, "atoms_in_the_cell": {"Al": 24, "Ni": 17, "Zr": 61}, "density_g_per_cm3": 6.083, "youngs_modulus_gpa": 89.302, "mean_coordination": 12.157, "mean_bond_length_angstrom": 3.011, "formation_energy_ev_per_atom": -0.279, "bulk_modulus_gpa": 107.339, "shear_modulus_gpa": 32.799, "failures": [], "structure_from_the_learned_potential": {"cubic_cell_side_angstrom": 12.542, "positions_angstrom": {"Al": [[7.447, 11.832, 6.52], [9.669, 5.302, 11.328], [6.586, 4.763, 11.294], [0.052, 1.964, 9.94], [2.254, 10.285, 8.219], [3.066, 5.889, 8.152], [9.863, 8.035, 11.214], [11.372, 7.2, 2.888], [2.459, 3.175, 11.268], [2.248, 3.482, 8.451], [7.551, 4.935, 6.04], [2.869, 1.522, 6.267], [9.317, 5.261, 3.592], [6.559, 10.256, 9.936], [11.745, 1.692, 1.487], [4.304, 8.339, 3.171], [4.217, 1.004, 12.06], [2.999, 12.498, 3.862], [11.774, 9.611, 10.643], [5.281, 8.768, 11.783], [1.195, 9.941, 12.481], [9.947, 1.629, 8.408], [5.721, 5.663, 8.532], [3.731, 2.661, 3.631]], "Ni": [[5.07, 0.179, 9.968], [5.444, 1.331, 7.677], [8.689, 10.874, 1.264], [8.939, 10.03, 5.978], [7.09, 9.876, 7.762], [0.983, 6.046, 2.286], [1.117, 11.059, 10.29], [4.959, 11.028, 3.537], [11.809, 7.32, 9.865], [2.332, 7.955, 7.182], [1.7, 5.269, 12.468], [9.209, 11.729, 8.111], [11.099, 10.446, 6.823], [2.882, 1.172, 1.743], [10.835, 3.791, 9.049], [0.132, 2.934, 12.138], [7.805, 9.176, 12.029]], "Zr": [[12.363, 7.146, 0.072], [6.39, 11.605, 12.346], [2.21, 4.317, 5.551], [5.419, 0.726, 5.064], [3.012, 9.816, 5.295], [7.402, 7.502, 7.022], [10.377, 0.172, 5.926], [7.756, 2.075, 6.365], [5.928, 6.503, 0.898], [3.702, 10.786, 1.371], [11.814, 9.602, 4.557], [4.517, 6.811, 5.76], [9.709, 2.338, 3.644], [3.972, 5.906, 10.992], [1.75, 7.975, 10.097], [11.528, 12.063, 12.204], [11.183, 4.546, 1.257], [3.633, 5.534, 3.057], [10.792, 9.533, 1.128], [6.892, 2.043, 11.801], [4.763, 11.434, 7.626], [9.895, 6.202, 8.597], [5.572, 0.931, 2.068], [2.515, 0.673, 9.043], [6.209, 9.577, 5.172], [1.303, 7.12, 4.88], [0.812, 11.723, 2.286], [6.673, 9.442, 1.935], [9.208, 11.231, 11.057], [0.17, 4.917, 10.408], [10.134, 2.412, 11.348], [0.556, 1.684, 4.119], [3.009, 7.588, 0.591], [6.764, 6.717, 3.781], [0.151, 5.593, 7.363], [0.076, 2.193, 7.116], [10.719, 12.031, 3.02], [12.479, 8.679, 7.691], [8.821, 0.904, 1.102], [0.971, 11.884, 6.025], [10.128, 3.873, 6.344], [7.866, 12.013, 3.706], [12.132, 4.622, 4.264], [7.405, 0.559, 9.246], [4.898, 2.926, 9.699], [10.348, 7.117, 5.763], [4.632, 8.395, 8.56], [3.595, 10.754, 10.705], [4.614, 3.686, 0.764], [6.579, 3.461, 3.66], [8.995, 8.925, 3.731], [1.519, 0.55, 12.177], [7.322, 7.297, 10.282], [7.961, 3.788, 8.96], [4.981, 3.709, 6.497], [1.375, 8.821, 2.545], [1.607, 3.48, 1.779], [8.171, 4.052, 1.077], [11.797, 11.933, 8.809], [8.902, 7.079, 1.157], [9.469, 9.222, 8.577]]}}, "structure_relaxed_by_dft": {"cubic_cell_side_angstrom": 12.532, "positions_angstrom": {"Al": [[7.459, 11.786, 6.55], [9.752, 5.263, 11.311], [6.621, 4.768, 11.27], [0.076, 2.065, 9.895], [2.171, 10.423, 8.226], [2.915, 6.057, 8.066], [9.828, 7.989, 11.237], [11.371, 7.163, 2.915], [2.461, 3.167, 11.194], [2.335, 3.544, 8.358], [7.559, 4.894, 5.948], [2.892, 1.545, 6.248], [9.262, 5.196, 3.649], [6.497, 10.28, 9.926], [11.697, 1.694, 1.438], [4.292, 8.312, 3.128], [4.127, 0.998, 12.045], [3.011, 12.529, 3.8], [11.721, 9.58, 10.665], [5.213, 8.769, 11.741], [1.132, 9.905, 12.502], [10.006, 1.649, 8.45], [5.711, 5.665, 8.475], [3.733, 2.656, 3.603]], "Ni": [[5.17, 0.209, 10.014], [5.512, 1.306, 7.666], [8.731, 10.813, 1.312], [8.948, 9.978, 6.016], [7.066, 9.803, 7.759], [0.997, 5.961, 2.399], [1.087, 10.969, 10.35], [4.982, 11.032, 3.424], [11.813, 7.294, 9.922], [2.401, 8.235, 7.136], [1.776, 5.246, 12.422], [9.212, 11.717, 8.172], [11.089, 10.423, 6.79], [2.786, 1.209, 1.682], [10.863, 3.816, 9.149], [0.055, 3.165, 12.064], [7.746, 9.07, 12.125]], "Zr": [[12.35, 7.03, 0.073], [6.36, 11.597, 12.365], [2.165, 4.286, 5.483], [5.419, 0.709, 5.089], [3.018, 9.917, 5.166], [7.436, 7.472, 6.962], [10.368, 0.177, 6.025], [7.717, 2.052, 6.4], [5.908, 6.505, 0.856], [3.663, 10.696, 1.314], [11.896, 9.562, 4.58], [4.491, 6.898, 5.744], [9.764, 2.237, 3.724], [3.987, 5.907, 10.886], [1.778, 8.07, 10.153], [11.441, 12.005, 12.211], [11.097, 4.542, 1.351], [3.577, 5.513, 3.064], [10.801, 9.493, 1.209], [6.81, 2.043, 11.916], [4.74, 11.411, 7.614], [9.882, 6.227, 8.644], [5.448, 0.853, 2.084], [2.521, 0.748, 9.056], [6.189, 9.572, 5.129], [1.336, 7.156, 4.968], [0.831, 11.757, 2.2], [6.698, 9.404, 1.942], [9.141, 11.083, 11.108], [0.439, 5.034, 10.202], [10.126, 2.346, 11.35], [0.588, 1.711, 4.079], [3.015, 7.501, 0.584], [6.757, 6.701, 3.745], [0.084, 5.601, 7.262], [0.111, 2.182, 7.084], [10.74, 11.976, 3.15], [12.444, 8.676, 7.756], [8.843, 0.793, 1.084], [0.966, 11.924, 5.961], [10.118, 3.825, 6.408], [7.829, 12.017, 3.694], [12.095, 4.634, 4.252], [7.464, 0.553, 9.304], [4.938, 2.894, 9.704], [10.339, 7.072, 5.784], [4.653, 8.406, 8.555], [3.607, 10.848, 10.656], [4.595, 3.697, 0.723], [6.611, 3.402, 3.598], [9.005, 8.927, 3.801], [1.387, 0.581, 12.044], [7.288, 7.345, 10.256], [7.982, 3.782, 8.958], [4.951, 3.734, 6.46], [1.385, 8.746, 2.534], [1.552, 3.475, 1.733], [8.211, 4.008, 1.033], [11.886, 11.958, 8.846], [8.904, 7.004, 1.217], [9.466, 9.199, 8.591]]}}, "run_times": ["tight r²SCAN relaxation in our DFT code, 6 runs (98 to 102 atoms): 57 to 111 s each on 16 vCPUs (AMD EPYC, Intel Xeon).", "r²SCAN relaxations in our DFT code at a strain of each sign, 29 runs (98 to 102 atoms): 62 to 284 s each on 16 vCPUs (AMD EPYC, Intel Xeon)."]}